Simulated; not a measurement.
{"formula": "Ti2AuSi2", "space_group": "P4/mbm", "property": "relaxed structure and formation energy", "method": {"name": "r²SCAN", "program": "our DFT code", "known_error": "On alloys and other crystals with few anions or none in our tests, it missed measured formation enthalpies by 0.05 eV per atom and volumes by 1.5% on average. Its competing phases and elements may have used any of our builds. Put on one zero, their energies agreed within 0.13 meV per atom in nine of ten, but about one magnetic run in fifty ended in another state."}, "notes": ["A learned potential took the relaxation's first steps, and DFT finished it. No distortion of lower symmetry was looked for, except any that an order of spins or orbitals brings, so the crystal may be unstable against one.", "The values with spin–orbit coupling rest on a further run, with no atom moved. All the others leave it out. In our tests on six compounds, our DFT code and VASP differed by 0.01 eV per atom on average in the coupling's effect on the formation energy.", "The hull is built from a list of measured and predicted phases of these elements, in the same method. Most of those were relaxed by a learned potential and then loosely by DFT, which in a few left the potential's cell as it was.", "In our tests the cohesive energies of 22 transition metals missed by 0.4 eV per atom on average, and a compound carries its elements' errors in proportion.", "The states at the Fermi level are averaged over about 0.1 eV.", "The formation energy is relative to ω-Ti (lower in r²SCAN than its usual form), fcc Au and diamond Si.", "Our list of phases has no other structure of this formula, so none was compared."], "values": {"formation_energy_eV_per_atom": -0.609, "energy_above_hull_meV_per_atom": 28, "cohesive_energy_eV_per_atom": 5.03, "band_gap_eV": 0.0, "states_at_fermi_level_per_eV_per_atom": 0.5, "unenhanced_sommerfeld_coefficient_mJ_per_K2_per_mol_of_atoms": 1.19, "density_g_per_cm3": 7.67, "volume_Å3_per_atom": 15.1, "magnetic_order": "none", "formation_energy_with_spin_orbit_eV_per_atom": -0.627, "band_gap_with_spin_orbit_eV": 0.0, "states_at_fermi_level_with_spin_orbit_per_eV_per_atom": 0.51, "dimensions_of_bonding": 3, "is_polar": false, "nearest_neighbours_Å": {"Si–Si": 2.3, "Au–Si": 2.53, "Ti–Si": 2.59}, "neighbours": {"Ti": "6 Si (2 at 2.59 and 4 at 2.66 Å), 4 Au at 3.00 Å and 5 Ti (1 at 3.11 and 4 at 3.37 Å)", "Au": "4 Si at 2.53 Å and 8 Ti at 3.00 Å [distorted cuboctahedron]", "Si": "1 Si at 2.30 Å, 2 Au at 2.53 Å and 6 Ti (2 at 2.59 and 4 at 2.66 Å)"}, "shortest_distances_of_other_pairs_Å": {"Au–Au": 3.66}, "lowest_mixture_of_other_formulas": [{"formula": "TiSi", "space_group": "Pnma", "share_of_atoms": 0.75, "formation_energy_eV_per_atom": -0.796, "structure_is_from": "the Materials Project"}, {"formula": "Au4Si", "space_group": "I-42m", "share_of_atoms": 0.125, "formation_energy_eV_per_atom": -0.019, "structure_is_from": "OQMD"}, {"formula": "TiAu4", "space_group": "I4/m", "share_of_atoms": 0.125, "formation_energy_eV_per_atom": -0.305, "structure_is_from": "the Materials Project"}], "energy_above_that_mixture_meV_per_atom": 28}, "structure": {"cell": {"a": 6.422, "c": 3.66}, "sites": [["Ti", "4g", 0.1714, 0.6714, 0], ["Au", "2b", 0, 0, 0.5], ["Si", "4h", 0.3736, 0.8736, 0.5]], "relaxed_in": "r²SCAN", "before_relaxation": {"source": "a calculated one from the Alexandria database", "space_group": "P4/mbm", "cell": {"a": 6.479, "c": 3.654}, "sites": [["Ti", "4g", 0.1718, 0.6718, 0], ["Au", "2b", 0, 0, 0.5], ["Si", "4h", 0.374, 0.874, 0.5]]}}, "notes_on_the_results": {"notes": ["No lower state came from starting with parallel or opposed spins."]}, "run_times": {"relaxation_and_ground_state": ["The learned potential PET-MAD, first guess at the structure, which DFT may not use (10 atoms): 11 s on 4 vCPUs (AMD EPYC).", "Our DFT code, r²SCAN single point, 10 runs: from 8 s (10 atoms, 216 k-points, light settings) to 29 s (20 atoms, 108 k-points, spin-polarised, light settings) on 4 vCPUs (AMD EPYC), summing to 2.9 min.", "Our DFT code, r²SCAN single point (20 atoms, 108 k-points, spin-polarised, light settings): 15 s on 16 vCPUs (AMD EPYC).", "Our DFT code, r²SCAN relaxation (10 atoms, 224 k-points, 5 steps): 16 s on 4 vCPUs (AMD EPYC).", "Our DFT code, r²SCAN single point with band energies (10 atoms, 300 k-points, bands at 160 k-points): 9 s on 16 vCPUs (AMD EPYC).", "Our DFT code, r²SCAN single point with density of states (10 atoms, 128 k-points, 1,024-point k-mesh for the density of states): 16 s on 4 vCPUs (AMD EPYC).", "Our DFT code, r²SCAN+SOC single point with density of states (10 atoms, 128 k-points, 1,024-point k-mesh for the density of states): 17 s on 16 vCPUs (AMD EPYC).", "Together these used 25 vCPU-minutes."]}}